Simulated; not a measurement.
{"formula": "La2Pt4SnSi3", "space_group": "P-4m2", "property": "plasma frequency and Fermi velocity", "method": {"name": "r²SCAN", "program": "The DFT code and BoltzTraP2 26.3.1", "known_error": "In our tests on 28 metals, its plasma frequencies missed the measured ones by 13% in the median and were mostly too high, most of all in the magnets Fe and FeSn, at 1.7 and 2.6 times the measured."}, "notes": ["BoltzTraP2 interpolated the bands from 660 irreducible k-points. The sums over the Fermi surface are at 300 K, without spin–orbit coupling. The plasma frequency is Drude's, unscreened. All electrons are taken to have one mean free path λ, which isn't calculated. Correlations that make electrons heavier are left out."], "values": {"plasma_frequency_eV": 4.54, "rms_fermi_velocity_1e5_m_per_s": 5.26, "resistivity_times_mean_free_path_1e-16_ohm_m2": 13.5, "lowest_plasma_frequency_eV": 2.69, "highest_plasma_frequency_eV": 5.22, "resistivity_times_mean_free_path_along_best_axis_1e-16_ohm_m2": 10.4, "resistivity_times_mean_free_path_along_worst_axis_1e-16_ohm_m2": 33.6}, "structure": {"cell": {"a": 4.366, "c": 10.152}, "sites": [["La", "2g", 0, 0.5, 0.2441], ["Pt", "1a", 0, 0, 0], ["Pt", "1b", 0.5, 0.5, 0], ["Pt", "2g", 0, 0.5, 0.6402], ["Sn", "1c", 0.5, 0.5, 0.5], ["Si", "1d", 0, 0, 0.5], ["Si", "2g", 0, 0.5, 0.8786]], "relaxed_in": "r²SCAN", "starting_structure": "a calculated one from the Alexandria database"}, "ground_state": {"method": "r²SCAN", "program": "dft", "energy_above_hull_meV_per_atom": 49, "magnetic_order": "none"}, "notes_on_the_results": {"notes": ["The plasma frequency is 5.22 eV in the ab plane and 2.69 along c, with a root mean square of 4.54. On their own k-mesh, these sums have 0.55 states per eV and atom at the Fermi level.", "The resistivity times λ is 10.4 × 10⁻¹⁶ Ω m² in the ab plane and 33.6 along c, with a harmonic mean of 13.5."]}, "run_times": {"this_property": ["r²SCAN single point with band energies (10 atoms, 256 k-points, bands at 50 k-points): 24 s on 4 vCPUs (AMD EPYC).", "r²SCAN single point with band energies, 6 runs (10 atoms, 256 k-points): from 16 s (bands at 126 k-points) to 29 s (bands at 320 k-points) on 16 vCPUs, summing to 2.4 min.", "BoltzTraP2, band interpolation and Boltzmann transport, 4 runs (10 atoms): from 4 s (6 bands, 50 irreducible k-points) to 6 s (6 bands, 660 irreducible k-points) on 4 vCPUs (AMD EPYC), summing to 21 s.", "Together these used 42 vCPU-minutes."]}}